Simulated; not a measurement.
{"formula": "TiS3", "space_group": "P2_1/m", "property": "infrared spectrum", "method": {"name": "r²SCAN+rVV10, from the harmonic vibrations at Γ and the Born charges, with the response to a field in r²SCAN", "program": "dft", "known_error": "In our tests of r²SCAN on 200 measured infrared and Raman lines of 41 crystals, half of the frequencies were within 1.6% and nine in ten within 7%, soft ones worst, but no intensity was compared with a measurement."}, "notes": ["By symmetry, the optical modes are 8Ag + 4Bg, seen in Raman spectra alone; and 3Au + 6Bu, seen in infrared spectra alone.", "The lines are at their harmonic, transverse frequencies. Stability away from Γ wasn't calculated. Only some are described one by one, mostly the strongest. Intensities are areas, averaged over directions and for a mole of the formula as it's written. A relative one has the largest as 100, and is null where symmetry forbids the line. Brackets give the direction of the field that is absorbed. Only the main shares of the kinetic energy are given."], "caution": "The crystal's structure or ground state is in some doubt; see the notes after the results.", "values": {"infrared_active_lines": 9, "strongest_line_cm-1": 275, "its_intensity_km_per_mol": 1015, "total_intensity_km_per_mol": 1323, "highest_polar_longitudinal_frequency_cm-1": 569, "lines": [{"frequency_cm-1": 86, "symmetry": "Au (∥ b)", "relative_intensity": 0, "raman_active": false, "kinetic_energy": "S 100%", "motion": "turns S₂ groups"}, {"frequency_cm-1": 207, "symmetry": "Bu (⊥ b)", "relative_intensity": 5, "raman_active": false, "kinetic_energy": "S 99%", "motion": "stretches Ti–S"}, {"frequency_cm-1": 275, "symmetry": "Au (∥ b)", "relative_intensity": 100, "raman_active": false, "kinetic_energy": "Ti 66%, S 34%", "motion": "stretches Ti–S"}, {"frequency_cm-1": 329, "symmetry": "Bu (⊥ b)", "relative_intensity": 14, "raman_active": false, "kinetic_energy": "Ti 58%, S 42%", "motion": "stretches Ti–S"}, {"frequency_cm-1": 402, "symmetry": "Bu (⊥ b)", "relative_intensity": 5, "raman_active": false, "kinetic_energy": "Ti 50%, S 50%", "motion": "stretches Ti–S"}, {"frequency_cm-1": 565, "symmetry": "Bu (⊥ b)", "relative_intensity": 5, "raman_active": false, "kinetic_energy": "S 98%", "motion": "stretches S–S"}, {"frequency_cm-1": 569, "symmetry": "Ag", "relative_intensity": null, "raman_active": true, "kinetic_energy": "S 98%", "motion": "stretches S–S"}], "all_absorbing_lines_cm-1": [86, 105, 207, 215, 275, 300, 329, 402, 565], "their_relative_intensities": [0, 0, 5, 0, 100, 0, 14, 5, 5]}, "structure": {"cell": {"a": 4.996, "b": 3.402, "c": 8.818, "beta": 97.44}, "sites": [["Ti", "2e", 0.2155, 0.25, 0.3476], ["S", "2e", 0.0293, 0.25, 0.822], ["S", "2e", 0.6227, 0.25, 0.8254], ["S", "2e", 0.7381, 0.25, 0.4498]], "relaxed_in": "r²SCAN+rVV10", "starting_structure": "a measured one from the Crystallography Open Database"}, "measured": ["The measured highest Raman-active phonon that isn't an LO mode is 556 cm⁻¹, at room temperature, by Raman spectroscopy, on whiskers (Wu et al., Nature Communications, 2016).", "A measured frequency includes anharmonicity, which a harmonic one leaves out, and a mode that the measurement doesn't see can lie higher."], "ground_state": {"method": "r²SCAN+rVV10", "program": "dft", "energy_above_hull_meV_per_atom": 0, "magnetic_order": "none"}, "notes_on_the_results": {"notes": ["The Born charges, as means over directions and each element's atoms, are 3.13 for Ti and −1.04 for S.", "The remaining notes are on the crystal's structure and ground state.", "Learned potentials relaxed some other structures of this formula and put them higher, and DFT didn't calculate them, so one may still be lower.", "In r²SCAN+rVV10, a gap as narrow as this crystal's is often half the real one, or less."]}, "run_times": {"this_property": ["r²SCAN+rVV10 finite-difference Γ-point phonons with their ground state (8 atoms, 288 k-points): 3.4 min on 16 vCPUs (AMD EPYC).", "r²SCAN DFPT permittivity and Born charges with their ground state (8 atoms, 288 k-points, 1,152-point k-mesh for the field's response in a reduced basis): 3.0 min on 16 vCPUs (Intel Xeon).", "Together these used 1.7 vCPU-hours."]}}